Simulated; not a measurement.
{"fragment": "CH3", "formula": "CH3", "covered_by": "CH3*, 12 in the cell, or 8.2 a nm²", "face": "θ-CuAl₂(001)", "about": "Part of a network of reactions for the thermal atomic layer deposition of CuAl2 on itself. The slab was cut from the crystal at rev-vdW-DF2's lattice (a = 6.044, c = 4.870 Å), and is 7.1 Å thick, with its lowest 55% of atoms held and Al outermost. In rev-vdW-DF2 it had the lowest surface energy of 29 endings of 9 low-index faces that aren't polar, each in its smallest cell, at chemical potentials midway between those of the film's equilibria with its two neighbouring solids. In rev-vdW-DF2's tests of this slab with Cl, CO and an adatom, a finer k-mesh than the energies' moved an energy of adsorption by up to 0.07 eV (5.8%), a wider cell (where the site was the same) by 0.02 eV (1.8%), and more held layers by 0.10 eV (8.0%), where the percentages are of those energies' mean size. The film is taken to be this form of the crystal, though it may grow in another, or be amorphous.", "method": "Plane-wave PAW DFT in our DFT code. rev-vdW-DF2 made the structures and vibrations, from starts that learned potentials proposed, and r²SCAN+rVV10, optB88-vdW and RPBE are single points on those structures. optB88-vdW is close kin to rev-vdW-DF2, so their agreement shows little. RPBE has no dispersion, so it binds large fragments too weakly, to the slab and to each other. A star marks what is adsorbed. Energies are electronic, with no zero-point energy unless they say so. PET-MAD ran with D3 dispersion. The slab is Al64Cu24, with its lowest 48 atoms held, in a cell of 1.46 nm² by 22.5 Å, with a dipole correction. Its k-mesh is 3×3 for structures and 3×3 for energies, which are extrapolated from a Gaussian smearing of 0.2 eV. Each energy had a search for lower electronic states. rev-vdW-DF2's also tested for a magnet, and the other methods have spin only where it found one. In a bond or a structure the slab's atoms are marked (s) and the layer's (l), and z is from the slab's highest atom under the layer alone. Atoms count as bonded within 1.22 times the sum of their covalent radii plus 0.1 Å, and hollows of different stacking aren't told apart. Wavenumbers are with the slab held still, so by the reduced mass the stretch of a bond to one of its atoms is too low, by up to about half where that atom is much the lighter. The layer is held still too, so the stretch of a heavy atom's bond to one of its light atoms can be several times too low. The layer's copies are spectators, and whatever the equation names is added to them. Every structure has that same count, which stay whole on the slab but are arranged anew, and its energy is taken against the layer alone, as its own search arranged it, which needn't be the lowest way. What is added can squeeze the spectators into the rest of a small cell, which can cost more than on a wide face at this coverage. Only a metal atom that is added, bare or in a complex, may bond to spectators, and not if one of its ligands is their like. Any other bond to one counts as another species, and so as another step. Whether such a layer would form, or last at a process's temperature, isn't tested here.", "the_layer_alone_in_rev-vdW-DF2": {"copies_by_their_bonds": {"C to 1 Al": 12}}, "known_errors": ["Against 9 binding energies of H, O and small molecules on Ru, Rh and Ir, derived from measurements, the mean absolute error was 0.33 eV (29% of the mean size) in rev-vdW-DF2, 0.49 (43%) in r²SCAN+rVV10, 0.33 (29%) in optB88-vdW and 0.29 (25%) in RPBE. In rev-vdW-DF2, all of them were too strong. RPBE's error is mostly that of NH₃ and two alkanes, which it binds too weakly or not at all. In rev-vdW-DF2, 7 differences between them of over 0.2 eV (0.61 on average) were 25% off, and 100% had the right sign. So rev-vdW-DF2 missed our pass mark (0.2 eV and 25%, with differences under 50% off and 85% right in sign). Trends between faces are barely tested. No measured case had a halogen, a precursor or a large ligand, or was on Mo or a compound.", "That check is of clean faces. Among spectators only two values were checked, water's binding among O on Ru and CO's barrier to burning among O on Rh (with 0.44 of a layer, against the measured 0.5), and the mean absolute error was 0.18 eV (20% of the mean size) in rev-vdW-DF2, 0.33 (37%) in r²SCAN+rVV10, 0.18 (21%) in optB88-vdW and 0.27 (30%) in RPBE. These are too few for a pass.", "A lower arrangement may exist. A fragment that is no step's reactant has seldom had such a start.", "Of 161 random states and tops on covered faces, a search twice as long from another seed found one lower by over 0.1 eV for 29 (18%), by 1.12 eV at most, and only a higher one for 25. It found one for 1 of the 2 that had none.", "In 14 random cases with no spin in the narrower cells, VASP's r²SCAN+rVV10 gave the saddles' heights over their two ends within 0.008 eV of this program's on average (1.0% of their mean size), and 0.04 eV at worst."], "search": "The learned potential PET-MAD relaxed 56 starts, and then 32 changes to the lowest. Some were set aside, as a spectator broke up (2 starts); one of the slab's atoms left its site (1 start). Another learned potential relaxed the lowest again. DFT relaxed 3 of the proposed structures.", "reaction": "CH3(g) → CH3*", "its_energy_eV": {"covered": {"rev-vdW-DF2": -1.28, "r²SCAN+rVV10": -1.17, "optB88-vdW": -1.29, "RPBE": -0.41, "range": "0.88 eV, 85% of their mean size (0.12 eV without RPBE)", "signs": "agree"}, "clean": {"rev-vdW-DF2": -2.27, "r²SCAN+rVV10": -2.11, "optB88-vdW": -2.3, "RPBE": -1.95}}, "rise_from_the_clean_face_eV": {"rev-vdW-DF2": 0.99, "r²SCAN+rVV10": 0.94, "optB88-vdW": 1.0, "RPBE": 1.54, "range": "0.60 eV, 54% of their mean size (0.06 eV without RPBE)", "signs": "agree"}, "in_rev-vdW-DF2": {"bonded": "C to 1 Al", "bonded_on_the_clean_face": "C to 1 Al", "bonds_to_the_slab_Å": {"C1–Al(s)": [2.0]}, "own_bonds_Å": {"C1–H2": 1.09, "C1–H3": 1.09, "C1–H4": 1.1}, "bader_charge_e": -0.67, "bader_charges_e": {"C1": -0.68, "H2": 0.01, "H3": 0.0, "H4": -0.01}, "work_function_eV": {"the_layer_alone": 4.59, "with_it": 4.63}, "to_the_nearest_spectators_Å": ["H3–H(l) 1.87", "H4–H(l) 2.01", "H3–H(l) 2.06"], "structure_Å": "C1 0.00 0.00 1.98; H2 -0.89 -0.45 2.44; H3 0.89 -0.49 2.39; H4 0.03 1.06 2.28; Al(s) -0.14 -0.10 -0.01; H(l) 2.10 -1.91 2.36; H(l) 0.87 2.76 1.61; H(l) 2.36 0.91 2.04"}, "notes_on_the_results": {"doubts": ["CH3*, with the layer, moves an atom of the slab by about 0.97 Å, so it doesn't simply lie on the face as that was cut."]}, "run_times": ["a search for a fragment's layers with the learned potential PET-MAD (168 atoms): 4,429 s on 16 vCPUs (AMD EPYC).", "anneals by molecular dynamics, and relaxations with a learned potential, and not DFT, 2 runs (136 to 140 atoms): 106 to 114 s each on one shared H100.", "relaxations with a learned potential, and not DFT, 3 runs (136 to 140 atoms): 1 to 3 s each on one shared H100.", "rev-vdW-DF2 relaxation of a slab in our DFT code, 12 runs (136 to 140 atoms): 59 to 520 s each on 16 vCPUs (AMD EPYC, Intel Xeon).", "rev-vdW-DF2 single point on a slab in our DFT code, with a search for lower electronic states, 4 runs (136 to 140 atoms): 143 to 534 s each on 16 vCPUs (AMD EPYC, Intel Xeon).", "a search for a fragment's poses with the learned potential PET-MAD (92 atoms): 115 s on 16 vCPUs (AMD EPYC).", "a search for a fragment's poses among spectators with the learned potential PET-MAD (140 atoms): 786 s on 16 vCPUs (Intel Xeon).", "r²SCAN+rVV10 single point on a slab in our DFT code, with a search for lower electronic states, 2 runs (136 to 140 atoms): 135 to 142 s each on 16 vCPUs (AMD EPYC).", "optB88-vdW single point on a slab in our DFT code, with a search for lower electronic states, 2 runs (136 to 140 atoms): 38 to 64 s each on 16 vCPUs (AMD EPYC).", "RPBE single point on a slab in our DFT code, with a search for lower electronic states, 2 runs (136 to 140 atoms): 79 to 124 s each on 16 vCPUs (Intel Xeon).", "rev-vdW-DF2 force constants of an adsorbate by finite differences in our DFT code (140 atoms): 481 s on 16 vCPUs (AMD EPYC)."]}